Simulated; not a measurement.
{"formula": "Ca2GeTe3", "space_group": "Immm", "property": "refractive index and optical absorption", "method": {"name": "r²SCAN+rVV10 by independent particles, moved to HSE06's gap, without excitons, local fields, phonons or spin–orbit coupling", "program": "dft", "known_error": "In our tests on 54 crystals with direct gaps over 1.2 eV, it missed the refractive index measured below the gap by 3% on average, while Abbe numbers were about a quarter too high, and absorption near the edge was often only half the measured."}, "notes": ["If p, d or f levels of Te form a band edge, spin–orbit coupling mixes them, which can shrink the spread between polarisations.", "The onsets share the error of HSE06's gap. In our tests on 150 semiconductors to which it gave 1 to 4 eV, HSE06 missed the measured gap by 0.3 eV on average, and was up to about 1 eV too narrow in ionic ones.", "Coordinates of k are in the reciprocal axes of the conventional cell.", "The remaining notes are on the crystal's structure and ground state.", "The gap in r²SCAN+rVV10 is typically 20 to 30% too narrow, by our tests."], "structure": {"cell": {"a": 4.404, "b": 6.221, "c": 13.285}, "sites": [["Ca", "4i", 0, 0, 0.3322], ["Ge", "2a", 0, 0, 0], ["Te", "2d", 0.5, 0, 0.5], ["Te", "4j", 0.5, 0, 0.1579]], "relaxed_in": "r²SCAN+rVV10", "starting_structure": "a calculated one from the Alexandria database"}, "values": {"refractive_index_at_long_wavelengths": 3.31, "electronic_permittivity": 11.1, "refractive_index_at_589_nm": 3.42, "refractive_index_at_589_nm_by_polarisation": {"along a": 3.65, "along b": 3.13, "along c": 3.48}, "birefringence_at_long_wavelengths": 0.746, "birefringence_at_589_nm": 0.523, "abbe_number": null, "onset_of_direct_absorption_at_1_per_μm_eV": 1.59, "onset_above_band_gap_eV": 0.0, "onset_of_direct_absorption_at_10_per_μm_eV": 1.63, "direct_absorption_at_589_nm_per_μm": 30, "efficiency_of_an_ideal_solar_cell_0.5_μm_thick_by_direct_absorption_percent": 30.6}, "ground_state": {"method": "r²SCAN+rVV10", "program": "dft", "energy_above_hull_meV_per_atom": 71, "magnetic_order": "none"}, "notes_on_the_results": {"notes": ["Every transition is moved up by 0.30 eV, which makes the least direct gap 1.59 eV, as in HSE06. That is also its band gap.", "The transition across r²SCAN+rVV10's least direct gap, at the zone-boundary point k = (0.5, 0.5, 0), is allowed: its Kane energy 2|p|²/m is 8.99 eV, as a mean over polarisations (0.17 along a, 27 along b and 0.00 along c).", "Some polarisation reaches 1 per μm at 1.59 eV, and at 1.99 eV all of them do, a spread of 0.40 eV. By axis, it is first reached at 1.93 eV along a, 1.59 eV along b and 1.99 eV along c.", "Up to 9 eV, the mean ε₂, smoothed, has peaks of 12 at 1.9 eV, 5.5 at 2.6 eV and 18 at 4.0 eV.", "Light of 589 nm lies above the direct gap, so the index there is the real part of a complex one, which we haven't tested and which can change fast with the wavelength. The mean index doesn't rise from 656 nm to 486, where it is 4.20 and 3.86, so it has no Abbe number.", "The mean indices, the absorption, its onsets and the efficiency are from n and k averaged over the three principal polarisations, whose permittivities are the eigenvalues of the complex tensor. The electronic permittivity is the mean of those eigenvalues in the static limit, and so needn't be the mean index squared. At 589 nm the three polarisations have indices of 3.13, 3.48 and 3.65, and coefficients 4πk/λ of 88, 0.78 and 1.1 per μm. Where the polarisations differ much, a real film or powder can be far from their mean, depending on its grains' size and orientation. Strong transitions at lower photon energies push at least one polarisation's ε₁ near or below zero there. Local fields and those transitions' lifetimes would move and weaken that resonance, so the values at this wavelength are only rough.", "Sunlight (AM1.5G) offers 25.9 mA/cm² above the band gap of 1.59 eV, of which a film 500 nm thick on a mirror, with no reflection at its front, absorbs 25.7. With only the radiative loss of a perfect absorber with that gap, a film's efficiency would be 30.6%."]}, "run_times": {"this_property": ["HSE06 single point with band energies (6 atoms, 72 k-points, bands at 4 k-points): 33 s on 16 vCPUs (AMD EPYC).", "r²SCAN+rVV10 single point with independent-particle optics, 2 runs (6 atoms, 120 k-points): 19 s (1 k-point for the optics, 21 empty bands) and 6.0 min (43 empty bands) on 4 vCPUs (AMD EPYC).", "Together these used 34 vCPU-minutes."]}}